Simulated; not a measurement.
{"formula": "NaCa3RhO6", "space_group": "R-3c", "property": "refractive index and optical absorption", "method": {"name": "r²SCAN by independent particles, moved to HSE06's gap, without excitons, local fields, phonons or spin–orbit coupling", "program": "dft", "known_error": "We have no test on magnets, and in our tests on 54 other crystals with direct gaps over 1.2 eV, it missed the refractive index measured below the gap by 3% on average."}, "notes": ["The onsets share the error of HSE06's gap. In our one test on a magnet of a 4d or 5d metal HSE06's gap was about 2 eV wider than the measured one, and in 44 magnetic insulators of 3d metals it missed by 0.7 eV on average.", "The remaining notes are on the crystal's structure and ground state.", "r²SCAN can choose the wrong magnetic order, or give one to a crystal that really has none."], "caution": "Some of these results are doubtful; see the notes after them.", "values": {"refractive_index_at_long_wavelengths": 2.8, "electronic_permittivity": 7.94, "refractive_index_at_589_nm": 1.84, "refractive_index_at_589_nm_by_polarisation": {"across c": 2.1, "along c": 1.73}, "birefringence_at_long_wavelengths": 0.621, "birefringence_at_589_nm": 2.001, "abbe_number": null, "onset_of_direct_absorption_at_1_per_μm_eV": 1.42, "onset_above_band_gap_eV": 0.04, "onset_of_direct_absorption_at_10_per_μm_eV": 1.42, "direct_absorption_at_589_nm_per_μm": 11, "efficiency_of_an_ideal_solar_cell_0.5_μm_thick_by_direct_absorption_percent": 31.9}, "structure": {"cell": {"a": 9.174, "c": 11.124}, "sites": [["Na", "6a", 0, 0, 0.25], ["Ca", "18e", 0.3586, 0, 0.25], ["Rh", "6b", 0, 0, 0], ["O", "36f", 0.0304, 0.1898, 0.3997]], "relaxed_in": "r²SCAN", "starting_structure": "a guess, made by putting other elements into another crystal's structure, and relaxing or resizing it with learned potentials"}, "ground_state": {"method": "r²SCAN", "program": "dft", "energy_above_hull_meV_per_atom": 0, "magnetic_order": "antiferromagnetic", "kind_of_order_is_decided_in_this_method": false}, "notes_on_the_results": {"notes": ["Every transition is moved up by 1.18 eV, which makes the least direct gap 1.42 eV, as in HSE06. The band gap in HSE06 is 1.38 eV, and without phonons nothing is absorbed between the two.", "The transition across r²SCAN's least direct gap is weak: its Kane energy 2|p|²/m is 0.06 eV, as a mean over polarisations (0.10 across c and 0.00 along c). No transition at that point up to 3.0 eV higher has a mean Kane energy of 1 eV. But absorption is strong just above that gap, so the transition across the least direct gap doesn't describe the edge.", "Up to 8 eV, the mean ε₂, smoothed by 0.1 eV, has peaks of 17 at 1.5 eV, 4.4 at 2.3 eV, 5.0 at 6.0 eV and 5.9 at 7.8 eV.", "Light of 589 nm lies above the direct gap, so the index there is the real part of a complex one, which we haven't tested and which can change fast with the wavelength. The mean index rises by 0.4641 from 656 to 486 nm, for an Abbe number of 1.8, which doesn't count, since the crystal absorbs at or near those wavelengths.", "The mean indices, the absorption, its onsets and the efficiency are from n and k averaged over the three principal polarisations, whose permittivities are the eigenvalues of the complex tensor. The electronic permittivity is the mean of those eigenvalues in the static limit, and so needn't be the mean index squared. At 589 nm the three polarisations have indices of 0.98, 1.55 and 2.98, and coefficients 4πk/λ of 15, 13 and 5.9 per μm. The calculated state has less symmetry than the space group, so the principal polarisations aren't those that the space group singles out, and this spectrum is that of one domain. A figure across c is from ε averaged over that plane. Where the polarisations differ much, a real film or powder can be far from their mean, depending on its grains' size and orientation.", "Sunlight (AM1.5G) offers 33.8 mA/cm² above the band gap of 1.38 eV, of which a film 500 nm thick on a mirror, with no reflection at its front, absorbs 32.1. With only the radiative loss of a perfect absorber with that gap, a film's efficiency would be 31.9%. That is as uncertain as the absorption near the edge.", "The shift exceeds the gap that it corrects, so the strength of the absorption near the edge is uncertain. Where that absorption is strong, the index is uncertain too, even at long wavelengths. In a magnet one shift for all transitions is crude, and those within an ion's own shell, which colour many such crystals, are missing. Its magnetic order, with its orbitals, has less symmetry than the given structure, and so adds to any difference between polarisations. Domains, or warmth, would average that part out.", "The order of its spins splits polarisations that the given structure makes alike, so the spread of the onsets is unsure, and the birefringence may owe something to that order.", "HSE06 can hold up moments and open a false gap in a compound of a 4d or 5d metal that is really a metal, as many ruthenates and molybdates are.", "The remaining notes are on the crystal's structure and ground state.", "In its magnetic order, a distortion strains the crystal by up to 1.0% and shifts atoms by up to 0.05 Å, which is averaged out in the structure that is given.", "Without a U, the gap in r²SCAN of a compound with moments on an open d shell can be several times too narrow.", "The ground state leaves out spin–orbit coupling, which is strong on Rh, and can change or remove the moments, and with them the order and any gap."]}, "run_times": {"this_property": ["HSE06 single point with band energies (44 atoms, 16 k-points, bands at 9 k-points, spin-polarised): 2.5 min on 32 vCPUs (Intel Xeon).", "r²SCAN single point with independent-particle optics (44 atoms, 250 k-points, 385 bands, k·p interpolation between the k-points, spin-polarised): 9.7 min on 16 vCPUs (Intel Xeon).", "r²SCAN single point with independent-particle optics (44 atoms, 250 k-points, 1 k-point for the optics, 130 empty bands, spin-polarised): 4.9 min on 16 vCPUs (Intel Xeon).", "Together these used 5.2 vCPU-hours."]}}